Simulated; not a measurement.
{"material": "amorphous Be₀.₈Ti₀.₂O₁.₂ on monolayer MoS₂", "family": "amorphous insulators on monolayer channels", "design": {"channel": "MoS2", "host": "Be", "guest": "Ti", "share": 0.2, "nitrogen": 0}, "what": "one periodic stack of amorphous Be₀.₈Ti₀.₂O₁.₂ and monolayer MoS₂, with two interfaces", "formula": "Be56Mo12Ti14H8O88S24", "method": "A stack is periodic, with one perfect trigonal prismatic sheet of 12 formula units between the two faces of a film of the insulator. The film was melted and quenched alone by the learned potential PET-MAD, with every mass set to 25 u, and four hydrogens on each face, which extra anions balance (two H₂O in an oxide). Restraints kept it within 21 Å, the anions apart, and each hydrogen on an anion near its face. That potential, with D3's dispersion, laid the sheet on the film and set the stack's height. Then r²SCAN+rVV10 relaxed its atoms for up to about eight steps at Γ, and r²SCAN at one other k-point lined up the sheet and the film's middle by the potentials at their atoms. The insulator's edges are medians over 6 cells of the glass alone, which PET-MAD quenched and r²SCAN relaxed. They are from PBE0 with 1/ε∞ of exact exchange, in one snapshot of PET-MAD's zero-point and 300 K vibrations. The sheet is cut from the 2H crystal, as r²SCAN+rVV10 relaxes that. Its edges are the free sheet's in HSE06, each moved as spin–orbit coupling moves r²SCAN's. The code is our DFT code, but for the crystal, the spin–orbit shifts and the glass's ε∞, which are VASP's.", "check_against_measurements": {"summary": "This method failed its check, against 20 barriers for holes by photoemission on MoS₂ and WS₂ of one or more layers. A change of insulator was 1.31 eV off (root mean square), where 0.5 was allowed and predicting no change gives 1.28. The values were 1.0 eV off, and the worst, one each of TiO₂ and ZnO, 2.5 eV. Three changes of channel on silica were 0.95 eV off, against 0.57. Six conduction edges by internal photoemission were from 0.4 eV too low to 1.4 eV too high. These figures are from before hydrogen was tethered to the anions in the melt. The channel's gap, which the barrier for electrons subtracts, is unchecked, as are the density, the permittivity and the bonds.", "properties": {}}, "caveats": ["The barriers rest on the dipoles of the film's faces, which the potential and the assumed amount of hydrogen set, and the standard errors leave that out. The potential feels no long-range field, and nothing keeps a film unpolarised. So a stack's barriers are for the film's middle, between faces whose own can differ by 2 eV. An insulator that is grown on a sheet may meet it quite differently, and its screening of the sheet's gap isn't included.", "A stack has a gap if r²SCAN gives it over 0.3 eV at its one k-point. The others are averaged in, and the mean is unsound if they are the majority.", "By our own rule, a cell is partly crystallised if its cations' strongest Bragg peak is over half a perfect crystal's. Glassy ones have 0.15 to 0.4 of it, and some lie between.", "The hybrid's gaps of these glasses can miss those of real films by about 2 eV either way. Silica's is 9.9 eV against a measured 8.9 (Afanas'ev and Stesmans, 2000).", "The quick quench leaves defects in some films, such as molecules of water, or silicon with under four anions."], "this_stack": {"electron_barrier_ev": 1.706, "hole_barrier_ev": 2.328, "r2scan_gap_at_one_k_point_ev": 1.982}, "mean_of_all_stacks": {"electron_barrier_ev": 1.985, "hole_barrier_ev": 2.051, "percent_with_a_gap": 100.0}, "partly_crystallised": false, "strongest_bragg_peak_of_the_cations": 0.215, "closest_pair_across_without_hydrogen": {"atoms": "S–O", "angstrom": 2.74}, "hydrogens_on_no_anion": 0, "oxygens_with_two_or_more_hydrogens": 0, "quench_ps": 15.0, "structure_from_learned_potential": {"lattice_angstrom": [[11.0, 0.0, 0.0], [-5.5, 9.526, 0.0], [0.0, 0.0, 23.253]], "sites_fractional": [["Mo", 0.1703, 0.6726, 0.0664], ["S", 0.8384, 0.342, 1.0], ["S", 0.8359, 0.3391, 0.1332], ["Mo", 0.3381, 0.0059, 0.0658], ["S", 0.0043, 0.6716, 0.999], ["S", 0.0043, 0.6738, 0.1332], ["Mo", 0.1718, 0.1733, 0.0669], ["S", 0.8389, 0.8404, 0.9982], ["S", 0.8398, 0.8397, 0.1309], ["Mo", 0.3362, 0.5055, 0.0659], ["S", 0.0062, 0.1748, 0.9998], ["S", 0.0031, 0.1719, 0.1333], ["Mo", 0.5042, 0.8396, 0.0652], ["S", 0.1695, 0.5065, 0.9997], ["S", 0.171, 0.5069, 0.1337], ["Mo", 0.5052, 0.3396, 0.0662], ["S", 0.1724, 0.0074, 0.9999], ["S", 0.1715, 0.0059, 0.1329], ["Mo", 0.6716, 0.672, 0.0647], ["S", 0.3378, 0.3397, 0.0004], ["S", 0.3386, 0.3405, 0.1335], ["Mo", 0.8376, 0.0063, 0.0653], ["S", 0.5032, 0.6717, 0.9983], ["S", 0.5039, 0.6722, 0.1313], ["Mo", 0.6705, 0.1726, 0.0653], ["S", 0.3365, 0.8386, 0.999], ["S", 0.3386, 0.8397, 0.1325], ["Mo", 0.8376, 0.507, 0.0666], ["S", 0.5038, 0.1729, 0.9986], ["S", 0.5046, 0.1721, 0.1323], ["Mo", 0.0057, 0.8391, 0.0653], ["S", 0.6718, 0.5052, 0.9988], ["S", 0.671, 0.5075, 0.1329], ["Mo", 0.0041, 0.3404, 0.0669], ["S", 0.6708, 0.006, 0.9984], ["S", 0.6708, 0.0068, 0.1319], ["O", 0.2246, 0.1724, 0.8843], ["O", 0.6535, 0.9195, 0.8492], ["Be", 0.94, 0.1136, 0.667], ["O", 0.6558, 0.1057, 0.4022], ["Be", 0.3182, 0.2228, 0.5006], ["Be", 0.4674, 0.1858, 0.2859], ["O", 0.8246, 0.2698, 0.4781], ["Ti", 0.4741, 0.3178, 0.3973], ["Be", 0.2595, 0.0139, 0.4609], ["Be", 0.3001, 0.001, 0.6609], ["O", 0.7832, 0.5741, 0.3072], ["Be", 0.1127, 0.5617, 0.5381], ["Be", 0.842, 0.4664, 0.5658], ["O", 0.728, 0.1265, 0.7883], ["O", 0.5744, 0.4994, 0.3758], ["O", 0.7637, 0.4763, 0.5106], ["O", 0.3198, 0.1517, 0.6758], ["Be", 0.4505, 0.9207, 0.4854], ["O", 0.8408, 0.0278, 0.4484], ["O", 0.2812, 0.7012, 0.6673], ["O", 0.7169, 0.8087, 0.7558], ["Ti", 0.734, 0.6737, 0.5186], ["Be", 0.5259, 0.0274, 0.6989], ["Be", 0.774, 0.085, 0.7273], ["Ti", 0.2909, 0.2978, 0.6477], ["O", 0.7738, 0.7514, 0.849], ["Ti", 0.1445, 0.7494, 0.4442], ["Be", 0.55, 0.7407, 0.4398], ["O", 0.4959, 0.6683, 0.6867], ["O", 0.9543, 0.8364, 0.7237], ["O", 0.0238, 0.6491, 0.6873], ["O", 0.2662, 0.359, 0.717], ["O", 0.0424, 0.5413, 0.3134], ["Be", 0.9296, 0.3048, 0.5274], ["O", 0.0564, 0.4361, 0.6944], ["O", 0.9165, 0.0704, 0.7383], ["O", 0.5042, 0.3004, 0.2449], ["O", 0.3291, 0.9144, 0.4454], ["Ti", 0.8013, 0.2957, 0.8223], ["O", 0.8369, 0.1843, 0.6723], ["O", 0.0629, 0.0778, 0.3431], ["Be", 0.1096, 0.9348, 0.741], ["O", 0.3671, 0.0262, 0.2671], ["Be", 0.4546, 0.1317, 0.5529], ["Be", 0.5796, 0.9665, 0.3731], ["O", 0.2506, 0.4506, 0.8773], ["O", 0.2478, 0.7855, 0.3268], ["Be", 0.2089, 0.6336, 0.3482], ["O", 0.2851, 0.4721, 0.6211], ["O", 0.8185, 0.0612, 0.3046], ["Ti", 0.6708, 0.8698, 0.3037], ["O", 0.5027, 0.4229, 0.6556], ["Be", 0.8967, 0.3298, 0.6938], ["O", 0.1181, 0.704, 0.5212], ["O", 0.6125, 0.9524, 0.7151], ["O", 0.6935, 0.8426, 0.2287], ["Be", 0.6946, 0.6366, 0.3361], ["O", 0.0949, 0.1873, 0.6365], ["O", 0.4781, 0.6627, 0.8275], ["Ti", 0.2391, 0.5176, 0.6939], ["O", 0.2624, 0.5347, 0.3189], ["Be", 0.6078, 0.8096, 0.7152], ["O", 0.3033, 0.9961, 0.8347], ["O", 0.506, 0.8137, 0.4878], ["Ti", 0.4149, 0.5263, 0.3502], ["Be", 0.1049, 0.4432, 0.3007], ["Be", 0.3792, 0.9039, 0.3002], ["Be", 0.7972, 0.0476, 0.8588], ["O", 0.9048, 0.753, 0.5771], ["O", 0.1389, 0.0661, 0.7791], ["O", 0.6513, 0.5169, 0.7797], ["O", 0.4796, 0.317, 0.4763], ["Be", 0.5661, 0.5727, 0.6782], ["Ti", 0.8852, 0.6704, 0.6528], ["O", 0.0163, 0.2871, 0.2948], ["O", 0.9991, 0.4308, 0.8288], ["Be", 0.3553, 0.9553, 0.7759], ["Ti", 0.8601, 0.4934, 0.3442], ["Ti", 0.1025, 0.8923, 0.5491], ["O", 0.2287, 0.8996, 0.7233], ["O", 0.9854, 0.2061, 0.5337], ["Ti", 0.013, 0.5468, 0.763], ["Be", 0.3737, 0.7053, 0.802], ["Be", 0.0906, 0.1787, 0.569], ["O", 0.8142, 0.8281, 0.3498], ["Be", 0.973, 0.913, 0.335], ["Be", 0.2012, 0.2947, 0.8668], ["O", 0.5477, 0.283, 0.5751], ["O", 0.488, 0.4514, 0.8819], ["Be", 0.0115, 0.1067, 0.794], ["O", 0.1748, 0.8792, 0.6193], ["O", 0.2563, 0.2886, 0.5468], ["O", 0.7782, 0.2981, 0.3151], ["O", 0.7786, 0.4831, 0.6231], ["O", 0.3941, 0.2711, 0.7806], ["Be", 0.7755, 0.1304, 0.4441], ["Be", 0.6426, 0.7802, 0.8286], ["O", 0.6669, 0.3203, 0.8538], ["O", 0.5284, 0.9261, 0.3091], ["Be", 0.1827, 0.0335, 0.8436], ["Be", 0.0896, 0.743, 0.3279], ["Be", 0.8626, 0.8999, 0.5893], ["Be", 0.5874, 0.3979, 0.5254], ["Be", 0.9326, 0.0663, 0.5023], ["Be", 0.5852, 0.962, 0.7999], ["O", 0.0007, 0.6782, 0.387], ["O", 0.4455, 0.0128, 0.6429], ["O", 0.856, 0.9471, 0.649], ["O", 0.5786, 0.5375, 0.5432], ["Be", 0.9092, 0.8911, 0.8646], ["Be", 0.4112, 0.5332, 0.8661], ["Be", 0.2864, 0.5822, 0.4565], ["O", 0.9278, 0.0337, 0.8516], ["O", 0.2284, 0.5267, 0.5169], ["O", 0.2653, 0.1469, 0.4301], ["Be", 0.665, 0.2343, 0.3677], ["O", 0.5053, 0.1992, 0.3511], ["O", 0.0061, 0.0034, 0.5474], ["O", 0.7239, 0.824, 0.5527], ["O", 0.5049, 0.0291, 0.5343], ["Be", 0.2376, 0.2469, 0.7688], ["O", 0.0945, 0.8894, 0.4678], ["Be", 0.1997, 0.1745, 0.3765], ["Be", 0.8521, 0.2198, 0.2984], ["O", 0.4136, 0.5911, 0.4227], ["Be", 0.4282, 0.7341, 0.6457], ["O", 0.7292, 0.3832, 0.4042], ["O", 0.3203, 0.3253, 0.3571], ["Be", 0.7679, 0.8774, 0.4131], ["O", 0.4826, 0.0981, 0.7455], ["O", 0.0555, 0.8541, 0.3008], ["O", 0.508, 0.8314, 0.598], ["Ti", 0.5444, 0.3785, 0.8288], ["Be", 0.8638, 0.9145, 0.7146], ["O", 0.827, 0.1922, 0.8873], ["O", 0.5676, 0.6575, 0.3069], ["O", 0.9697, 0.4442, 0.5598], ["O", 0.0495, 0.8928, 0.8716], ["Be", 0.9828, 0.1398, 0.3135], ["Be", 0.582, 0.821, 0.5452], ["O", 0.4195, 0.8606, 0.795], ["Be", 0.2661, 0.437, 0.556], ["O", 0.84, 0.3873, 0.7447], ["O", 0.1982, 0.6213, 0.4176], ["O", 0.9469, 0.6477, 0.7974], ["Ti", 0.7996, 0.6897, 0.7777], ["O", 0.6179, 0.8546, 0.3887], ["O", 0.6983, 0.7317, 0.4508], ["O", 0.2934, 0.0724, 0.5293], ["Be", 0.1818, 0.771, 0.6741], ["Be", 0.7741, 0.3753, 0.4655], ["O", 0.2255, 0.5776, 0.7773], ["Be", 0.489, 0.9574, 0.5924], ["Be", 0.15, 0.4366, 0.8234], ["O", 0.1275, 0.2736, 0.8075], ["Be", 0.6069, 0.3925, 0.6234], ["Be", 0.4132, 0.1845, 0.732], ["O", 0.7302, 0.6428, 0.6864], ["H", 0.6463, 0.7456, 0.2169], ["H", 0.585, 0.3921, 0.2557], ["H", 0.3605, 0.0201, 0.2258], ["H", 0.1391, 0.9273, 0.2825], ["H", 0.2919, 0.1917, 0.9142], ["H", 0.0448, 0.8048, 0.8632], ["H", 0.9129, 0.2424, 0.9088], ["H", 0.3258, 0.955, 0.8662]]}, "structure_after_r2scan": {"lattice_angstrom": [[11.0, 0.0, 0.0], [-5.5, 9.526, 0.0], [0.0, 0.0, 23.253]], "sites_fractional": [["Mo", 0.1713, 0.6699, 0.0696], ["S", 0.8394, 0.3397, 0.0029], ["S", 0.8369, 0.336, 0.1367], ["Mo", 0.3392, 0.0035, 0.0686], ["S", 0.0052, 0.6688, 0.0015], ["S", 0.0052, 0.6714, 0.1366], ["Mo", 0.1717, 0.1698, 0.0695], ["S", 0.8392, 0.8372, 0.0004], ["S", 0.841, 0.8367, 0.1339], ["Mo", 0.3366, 0.5022, 0.0687], ["S", 0.0063, 0.1719, 0.002], ["S", 0.0038, 0.1686, 0.1364], ["Mo", 0.5055, 0.8369, 0.0683], ["S", 0.1698, 0.5038, 0.0026], ["S", 0.1717, 0.5034, 0.137], ["Mo", 0.5052, 0.337, 0.069], ["S", 0.1732, 0.0039, 0.002], ["S", 0.1719, 0.0023, 0.1361], ["Mo", 0.6721, 0.6698, 0.0677], ["S", 0.3373, 0.3356, 0.0027], ["S", 0.3385, 0.3368, 0.1365], ["Mo", 0.8381, 0.0032, 0.0682], ["S", 0.5037, 0.6688, 0.0008], ["S", 0.504, 0.6686, 0.1344], ["Mo", 0.6718, 0.1698, 0.0681], ["S", 0.3375, 0.8359, 0.0016], ["S", 0.3398, 0.8372, 0.1361], ["Mo", 0.8384, 0.5045, 0.0697], ["S", 0.5051, 0.1705, 0.0009], ["S", 0.5061, 0.17, 0.1351], ["Mo", 0.0061, 0.8364, 0.0678], ["S", 0.6724, 0.5026, 0.0014], ["S", 0.671, 0.5046, 0.1361], ["Mo", 0.0049, 0.3374, 0.0699], ["S", 0.6711, 0.0028, 0.001], ["S", 0.672, 0.0039, 0.1353], ["O", 0.209, 0.1614, 0.8852], ["O", 0.6389, 0.9216, 0.8455], ["Be", 0.9386, 0.121, 0.6637], ["O", 0.6745, 0.1176, 0.3983], ["Be", 0.3394, 0.2369, 0.5144], ["Be", 0.4784, 0.1903, 0.2848], ["O", 0.8349, 0.2756, 0.4774], ["Ti", 0.4524, 0.298, 0.3957], ["Be", 0.2649, 0.0204, 0.4593], ["Be", 0.3014, 0.998, 0.6609], ["O", 0.7744, 0.5735, 0.3011], ["Be", 0.1223, 0.5716, 0.5381], ["Be", 0.8478, 0.4704, 0.5632], ["O", 0.7631, 0.1435, 0.7897], ["O", 0.5635, 0.4801, 0.3729], ["O", 0.7697, 0.4787, 0.5071], ["O", 0.3214, 0.1502, 0.6768], ["Be", 0.444, 0.9133, 0.4857], ["O", 0.8539, 0.0373, 0.447], ["O", 0.2779, 0.6911, 0.6714], ["O", 0.7337, 0.8213, 0.7461], ["Ti", 0.7395, 0.6757, 0.5155], ["Be", 0.525, 0.026, 0.7018], ["Be", 0.7809, 0.0881, 0.7286], ["Ti", 0.296, 0.2995, 0.649], ["O", 0.7517, 0.7541, 0.8511], ["Ti", 0.1443, 0.7564, 0.4417], ["Be", 0.5639, 0.7421, 0.436], ["O", 0.5029, 0.6646, 0.6893], ["O", 0.96, 0.8412, 0.7137], ["O", 0.0248, 0.6472, 0.6876], ["O", 0.2681, 0.3575, 0.7183], ["O", 0.0343, 0.5583, 0.2976], ["Be", 0.9428, 0.314, 0.5254], ["O", 0.0448, 0.4268, 0.698], ["O", 0.9233, 0.0751, 0.7329], ["O", 0.5102, 0.3085, 0.2457], ["O", 0.3348, 0.9236, 0.4457], ["Ti", 0.8015, 0.3013, 0.8267], ["O", 0.8262, 0.183, 0.6719], ["O", 0.0707, 0.0852, 0.3278], ["Be", 0.1083, 0.9354, 0.7379], ["O", 0.377, 0.0316, 0.2661], ["Be", 0.4612, 0.1263, 0.5524], ["Be", 0.5906, 0.9758, 0.3716], ["O", 0.2273, 0.4339, 0.8827], ["O", 0.2598, 0.7913, 0.327], ["Be", 0.2609, 0.6684, 0.3579], ["O", 0.3026, 0.494, 0.6249], ["O", 0.8263, 0.0752, 0.2944], ["Ti", 0.6888, 0.88, 0.3037], ["O", 0.5058, 0.4202, 0.6533], ["Be", 0.8836, 0.327, 0.6949], ["O", 0.119, 0.7108, 0.5206], ["O", 0.61, 0.9529, 0.7233], ["O", 0.6952, 0.8312, 0.2304], ["Be", 0.6609, 0.594, 0.329], ["O", 0.0976, 0.1976, 0.6361], ["O", 0.4586, 0.6587, 0.8438], ["Ti", 0.2272, 0.5099, 0.7005], ["O", 0.2619, 0.5468, 0.3238], ["Be", 0.6105, 0.8114, 0.7124], ["O", 0.283, 0.9778, 0.8357], ["O", 0.4891, 0.7922, 0.4863], ["Ti", 0.4105, 0.523, 0.3514], ["Be", 0.1075, 0.467, 0.2996], ["Be", 0.3898, 0.9108, 0.299], ["Be", 0.7844, 0.0587, 0.8478], ["O", 0.9075, 0.7581, 0.5759], ["O", 0.1323, 0.0607, 0.779], ["O", 0.6189, 0.5309, 0.7802], ["O", 0.475, 0.3135, 0.4746], ["Be", 0.5676, 0.5651, 0.6823], ["Ti", 0.8901, 0.6762, 0.6531], ["O", 0.022, 0.3072, 0.2941], ["O", 0.993, 0.437, 0.83], ["Be", 0.3426, 0.9442, 0.7773], ["Ti", 0.8599, 0.496, 0.3352], ["Ti", 0.1035, 0.888, 0.5484], ["O", 0.2265, 0.8973, 0.7226], ["O", 0.0052, 0.2203, 0.53], ["Ti", 0.9938, 0.5455, 0.7624], ["Be", 0.3592, 0.6922, 0.8082], ["Be", 0.0973, 0.1846, 0.5694], ["O", 0.8308, 0.8604, 0.3472], ["Be", 0.9824, 0.9205, 0.326], ["Be", 0.1799, 0.2801, 0.8687], ["O", 0.5535, 0.2822, 0.5709], ["O", 0.4701, 0.4391, 0.8862], ["Be", 0.0054, 0.1049, 0.7913], ["O", 0.1795, 0.8789, 0.618], ["O", 0.2704, 0.3005, 0.5544], ["O", 0.7746, 0.303, 0.3069], ["O", 0.7819, 0.4869, 0.6195], ["O", 0.3883, 0.2641, 0.7829], ["Be", 0.7901, 0.1402, 0.4416], ["Be", 0.6162, 0.7735, 0.8495], ["O", 0.6638, 0.3326, 0.8512], ["O", 0.5372, 0.9308, 0.3089], ["Be", 0.1675, 0.0229, 0.8443], ["Be", 0.0941, 0.7257, 0.3212], ["Be", 0.8641, 0.9054, 0.5844], ["Be", 0.5959, 0.3989, 0.5206], ["Be", 0.9503, 0.079, 0.4993], ["Be", 0.5605, 0.935, 0.7934], ["O", 0.0084, 0.6708, 0.3852], ["O", 0.4477, 0.0071, 0.6451], ["O", 0.8549, 0.9571, 0.6427], ["O", 0.582, 0.5372, 0.5377], ["Be", 0.8903, 0.8941, 0.8644], ["Be", 0.3887, 0.5187, 0.8762], ["Be", 0.3322, 0.6297, 0.4666], ["O", 0.9139, 0.0364, 0.8472], ["O", 0.2442, 0.5435, 0.5209], ["O", 0.2644, 0.1323, 0.4167], ["Be", 0.677, 0.2441, 0.3648], ["O", 0.5143, 0.2029, 0.3506], ["O", 0.0121, 0.0101, 0.5458], ["O", 0.7214, 0.8227, 0.5495], ["O", 0.5016, 0.0137, 0.5371], ["Be", 0.2333, 0.2428, 0.7702], ["O", 0.0987, 0.8958, 0.4672], ["Be", 0.1961, 0.1685, 0.3667], ["Be", 0.857, 0.2319, 0.2923], ["O", 0.4259, 0.5925, 0.4229], ["Be", 0.4099, 0.6869, 0.6407], ["O", 0.7541, 0.3934, 0.4001], ["O", 0.3097, 0.3238, 0.3544], ["Be", 0.7828, 0.8899, 0.4107], ["O", 0.478, 0.0901, 0.7498], ["O", 0.0585, 0.8454, 0.2982], ["O", 0.4929, 0.8065, 0.5978], ["Ti", 0.5359, 0.3843, 0.8297], ["Be", 0.8715, 0.9207, 0.7065], ["O", 0.8107, 0.1901, 0.891], ["O", 0.5642, 0.6543, 0.3093], ["O", 0.978, 0.4517, 0.558], ["O", 0.0271, 0.8883, 0.8716], ["Be", 0.9911, 0.1553, 0.3043], ["Be", 0.5733, 0.8071, 0.5449], ["O", 0.3983, 0.8417, 0.7939], ["Be", 0.277, 0.4516, 0.5603], ["O", 0.8267, 0.3892, 0.7446], ["O", 0.235, 0.6549, 0.4237], ["O", 0.9263, 0.6467, 0.7946], ["Ti", 0.781, 0.6945, 0.7767], ["O", 0.6273, 0.8632, 0.3891], ["O", 0.7118, 0.7374, 0.4468], ["O", 0.3016, 0.08, 0.5281], ["Be", 0.1848, 0.7659, 0.6764], ["Be", 0.7913, 0.3848, 0.4618], ["O", 0.2228, 0.5647, 0.7806], ["Be", 0.4816, 0.9389, 0.5956], ["Be", 0.1394, 0.4295, 0.8257], ["O", 0.1218, 0.2713, 0.8067], ["Be", 0.6123, 0.3924, 0.6201], ["Be", 0.4098, 0.178, 0.7351], ["O", 0.7323, 0.6324, 0.6886], ["H", 0.6378, 0.7322, 0.2223], ["H", 0.5957, 0.3948, 0.2529], ["H", 0.3612, 0.0224, 0.225], ["H", 0.1432, 0.9163, 0.2796], ["H", 0.2826, 0.1867, 0.913], ["H", 0.0187, 0.7975, 0.8666], ["H", 0.89, 0.2257, 0.9165], ["H", 0.3062, 0.9383, 0.8678]]}, "definitions": "The barrier for holes is the channel's valence edge less the insulator's, and that for electrons is the insulator's conduction edge less the channel's. By our own rule, the glass's valence edge passes over one filled level for every 20 anions, which in oxides usually puts it 0.2 to 0.7 eV under the highest, and with nitrogen can put it further. Its conduction edge passes over up to as many empty levels that are spread over fewer than ten atoms.", "run_times": ["r²SCAN and HSE06 on the channel in our DFT code, 2 runs (3 to 12 atoms): 8 to 30 s each on 16 vCPUs (AMD EPYC, Intel Xeon).", "melt, quench and vibrations of the glass with PET-MAD, 6 runs (132 atoms): 2,782 to 10,249 s each on 4 vCPUs (AMD EPYC).", "r²SCAN relaxation of the glass in our DFT code, 6 runs (132 atoms): 163 to 365 s each on 16 vCPUs (AMD EPYC, Intel Xeon).", "levels of the glass in our DFT code, once with HSE06 and twice with dielectric-dependent PBE0, 6 runs (132 atoms): 193 to 381 s each on 16 vCPUs (AMD EPYC).", "melt and quench of the film with PET-MAD, 16 runs (166 atoms): 1,348 to 3,224 s each on 4 vCPUs (AMD EPYC, Intel Xeon).", "relaxation of the sheet on the film with PET-MAD and D3, 16 runs (202 atoms): 436 to 1,002 s each on 4 vCPUs (AMD EPYC, Intel Xeon).", "r²SCAN+rVV10 relaxation of the stack in our DFT code, 16 runs (202 atoms): 57 to 118 s each on 16 vCPUs (AMD EPYC, Intel Xeon)."]}